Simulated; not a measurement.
{"formula": "K3GdF6", "space_group": "P2_1/c", "property": "formation and cohesive energy", "units": {"formation energy": "eV per atom", "cohesive energy": "eV per atom"}, "notes": ["These energies are for 0 K, without zero-point motion, and without spin–orbit coupling unless their method names it.", "The starting structure is a calculated one from the Materials Project, with 20 atoms in the primitive cell.", "Each ground state has the lowest of a few collinear magnetic orders, which needn't be the real crystal's.", "A method without structure_from relaxed the crystal itself. Its time sums all of its runs on this crystal, with any search of magnetic orders. A method with structure_from starts from that ground state, whose runs its time leaves out, and so does one with relaxed_again_from, which then relaxes the crystal by its own method. Runs on elements and free atoms, which many crystals share, are mostly left out too. Machines differ, so like runs' times can differ severalfold. K-points are counted before symmetry."], "calculated": {"the local density approximation": [{"method": "LDA", "program": "our DFT code", "notes": ["Its PAW files were made for PBE, and in tests two programs' LDA formation energies typically differed by 0.01 eV per atom, and by 0.02 in oxides."], "values": {"formation energy": -3.476}, "magnetic_order": "ferromagnetic, undecided", "vCPU_hours": 1.1, "longest_run": "Our DFT code, LDA single point (40 atoms, 12 k-points, spin-polarised, light settings): 70 s on 4 vCPUs (Intel Xeon)", "notes_on_the_results": {"notes": ["Its formation energy is from bcc K (space group Im-3m), hcp Gd (space group P6_3/mmc, antiferromagnetic in LDA, unlike the real metal) and F₂ molecules."]}}], "GGAs": [{"method": "BLYP", "program": "our DFT code", "values": {"formation energy": -3.429}, "magnetic_order": "ferromagnetic, undecided", "vCPU_hours": 1.2, "longest_run": "Our DFT code, BLYP single point (40 atoms, 12 k-points, spin-polarised, light settings): 72 s on 4 vCPUs (Intel Xeon)", "notes_on_the_results": {"notes": ["Its formation energy is from bcc K (space group Im-3m), hcp Gd (space group P6_3/mmc, antiferromagnetic in BLYP, unlike the real metal) and F₂ molecules."]}}, {"method": "PBE", "program": "our DFT code", "values": {"formation energy": -3.295}, "magnetic_order": "ferromagnetic, undecided", "vCPU_hours": 0.86, "longest_run": "Our DFT code, PBE single point (40 atoms, 12 k-points, spin-polarised, light settings): 66 s on 4 vCPUs (Intel Xeon)", "notes_on_the_results": {"notes": ["Its formation energy is from bcc K (space group Im-3m), hcp Gd (space group P6_3/mmc, antiferromagnetic in PBE, unlike the real metal) and F₂ molecules."]}}, {"method": "PBEsol", "program": "our DFT code", "values": {"formation energy": -3.29}, "magnetic_order": "ferromagnetic, undecided", "vCPU_hours": 1.2, "longest_run": "Our DFT code, PBEsol single point (40 atoms, 12 k-points, spin-polarised, light settings): 69 s on 4 vCPUs (Intel Xeon)", "notes_on_the_results": {"notes": ["Its formation energy is from bcc K (space group Im-3m), hcp Gd (space group P6_3/mmc, antiferromagnetic in PBEsol, unlike the real metal) and F₂ molecules."]}}, {"method": "revPBE", "program": "our DFT code", "values": {"formation energy": -3.217}, "magnetic_order": "ferromagnetic, undecided", "vCPU_hours": 1.3, "longest_run": "Our DFT code, revPBE single point (40 atoms, 9 k-points, spin-polarised, light settings): 60 s on 4 vCPUs (Intel Xeon)"}, {"method": "RPBE", "program": "our DFT code", "values": {"formation energy": -3.229}, "magnetic_order": "ferromagnetic, undecided", "vCPU_hours": 0.92, "longest_run": "Our DFT code, RPBE single point (40 atoms, 8 k-points, spin-polarised, light settings): 68 s on 4 vCPUs (Intel Xeon)"}], "GGAs with dispersion forces": [{"method": "BEEF-vdW", "program": "VASP 6.6.1", "values": {"formation energy": -3.455}, "magnetic_order": "ferromagnetic, undecided", "notes_on_the_results": {"notes": ["Its formation energy is from bcc K (space group Im-3m), hcp Gd (space group P6_3/mmc, antiferromagnetic in BEEF-vdW, unlike the real metal) and F₂ molecules."]}}, {"method": "optB86b-vdW", "program": "VASP 6.6.1", "values": {"formation energy": -3.431}, "magnetic_order": "ferromagnetic, undecided", "notes_on_the_results": {"notes": ["Its formation energy is from bcc K (space group Im-3m), hcp Gd (space group P6_3/mmc, antiferromagnetic in optB86b-vdW, unlike the real metal) and F₂ molecules."]}}, {"method": "optB88-vdW", "program": "VASP 6.6.1", "values": {"formation energy": -3.504}, "magnetic_order": "ferromagnetic, undecided", "notes_on_the_results": {"notes": ["Its formation energy is from bcc K (space group Im-3m), hcp Gd (space group P6_3/mmc, antiferromagnetic in optB88-vdW, unlike the real metal) and F₂ molecules."]}}, {"method": "PBE+D3", "program": "our DFT code", "values": {"formation energy": -3.347}, "magnetic_order": "ferromagnetic, undecided", "vCPU_hours": 0.95, "longest_run": "Our DFT code, PBE+D3 single point (40 atoms, 12 k-points, spin-polarised, light settings): 70 s on 4 vCPUs (Intel Xeon)", "notes_on_the_results": {"notes": ["Its formation energy is from bcc K (space group Im-3m), hcp Gd (space group P6_3/mmc, antiferromagnetic in PBE+D3, unlike the real metal) and F₂ molecules."]}}, {"method": "rev-vdW-DF2", "program": "VASP 6.6.1", "values": {"formation energy": -3.412}, "magnetic_order": "ferromagnetic, undecided", "notes_on_the_results": {"notes": ["Its formation energy is from bcc K (space group Im-3m), hcp Gd (space group P6_3/mmc, antiferromagnetic in rev-vdW-DF2, unlike the real metal) and F₂ molecules."]}}, {"method": "revPBE+D3", "program": "our DFT code", "values": {"formation energy": -3.309}, "magnetic_order": "ferromagnetic, undecided", "vCPU_hours": 0.97, "longest_run": "Our DFT code, revPBE+D3 single point (40 atoms, 12 k-points, spin-polarised, light settings): 62 s on 4 vCPUs (Intel Xeon)", "notes_on_the_results": {"notes": ["Its formation energy is from bcc K (space group Im-3m), hcp Gd (space group P6_3/mmc, antiferromagnetic in revPBE+D3, unlike the real metal) and F₂ molecules."]}}, {"method": "rVV10", "program": "VASP 6.6.1", "values": {"formation energy": -3.434}, "magnetic_order": "ferromagnetic, undecided", "notes_on_the_results": {"notes": ["Its formation energy is from bcc K (space group Im-3m), hcp Gd (space group P6_3/mmc, antiferromagnetic in rVV10, unlike the real metal) and F₂ molecules."]}}, {"method": "vdW-DF-cx", "program": "VASP 6.6.1", "values": {"formation energy": -3.37}, "magnetic_order": "ferromagnetic, undecided", "notes_on_the_results": {"notes": ["Its formation energy is from bcc K (space group Im-3m), hcp Gd (space group P6_3/mmc, antiferromagnetic in vdW-DF-cx, unlike the real metal) and F₂ molecules."]}}, {"method": "vdW-DF2", "program": "VASP 6.6.1", "values": {"formation energy": -3.595}, "magnetic_order": "ferromagnetic, undecided", "notes_on_the_results": {"notes": ["Its formation energy is from bcc K (space group Im-3m), hcp Gd (space group P6_3/mmc, antiferromagnetic in vdW-DF2, unlike the real metal) and F₂ molecules."]}}, {"method": "vdW-DF3-opt2", "program": "VASP 6.6.1", "values": {"formation energy": -3.434}, "magnetic_order": "ferromagnetic, undecided", "notes_on_the_results": {"notes": ["Its formation energy is from bcc K (space group Im-3m), hcp Gd (space group P6_3/mmc, antiferromagnetic in vdW-DF3-opt2, unlike the real metal) and F₂ molecules."]}}], "meta-GGAs": [{"method": "LAK", "program": "VASP 6.6.1", "values": {"formation energy": -3.612}, "magnetic_order": "ferromagnetic, undecided"}, {"method": "r²SCAN", "program": "our DFT code", "values": {"formation energy": -3.528, "cohesive energy": 4.71}, "magnetic_order": "ferromagnetic, undecided", "vCPU_hours": 1.2, "longest_run": "Our DFT code, r²SCAN single point (20 atoms, 24 k-points, spin-polarised): 55 s on 4 vCPUs (Intel Xeon)"}, {"method": "r²SCAN+D3", "program": "our DFT code", "values": {"formation energy": -3.557}, "magnetic_order": "ferromagnetic, undecided", "vCPU_hours": 1.2, "longest_run": "Our DFT code, r²SCAN+D3 single point (20 atoms, 24 k-points, spin-polarised): 61 s on 4 vCPUs (Intel Xeon)"}, {"method": "r²SCAN+D4", "program": "our DFT code", "values": {"formation energy": -3.545}, "magnetic_order": "ferromagnetic, undecided", "vCPU_hours": 1.5, "longest_run": "Our DFT code, r²SCAN+D4 single point (40 atoms, 60 k-points, spin-polarised): 75 s on 16 vCPUs (Intel Xeon)"}, {"method": "r²SCAN+rVV10", "program": "our DFT code", "values": {"formation energy": -3.554, "cohesive energy": 4.79}, "magnetic_order": "ferromagnetic, undecided", "vCPU_hours": 1.5, "longest_run": "Our DFT code, r²SCAN+rVV10 single point (20 atoms, 120 k-points, spin-polarised): 46 s on 16 vCPUs (Intel Xeon)"}], "hybrid functionals": [{"method": "B3LYP", "program": "our DFT code", "values": {"formation energy": -3.568}, "magnetic_order": "ferromagnetic, undecided", "vCPU_hours": 8.0, "longest_run": "Our DFT code, B3LYP single point (40 atoms, 9 k-points, spin-polarised): 7.1 min on 32 vCPUs (AMD EPYC)"}, {"method": "HSE06", "program": "our DFT code", "values": {"formation energy": -3.411}, "magnetic_order": "ferromagnetic, undecided", "vCPU_hours": 5.4, "longest_run": "Our DFT code, HSE06 single point (20 atoms, 18 k-points, spin-polarised): 3.1 min on 16 vCPUs (AMD EPYC)"}, {"method": "HSE06+D3", "program": "our DFT code", "values": {"formation energy": -3.472}, "magnetic_order": "ferromagnetic, undecided", "vCPU_hours": 7.4, "longest_run": "Our DFT code, HSE06+D3 single point (20 atoms, 18 k-points, spin-polarised): 4.8 min on 16 vCPUs (Intel Xeon)"}, {"method": "HSEsol", "program": "our DFT code", "values": {"formation energy": -3.423}, "magnetic_order": "ferromagnetic, undecided", "vCPU_hours": 15, "longest_run": "Our DFT code, HSEsol relaxation (40 atoms, 9 k-points, spin-polarised, 4 steps): 10 min on 32 vCPUs (AMD EPYC)"}, {"method": "PBE0", "program": "our DFT code", "values": {"formation energy": -3.424}, "magnetic_order": "ferromagnetic, undecided", "vCPU_hours": 7.3, "longest_run": "Our DFT code, PBE0 single point (20 atoms, 18 k-points, spin-polarised): 6.3 min on 16 vCPUs (Intel Xeon)"}, {"method": "r²SCAN0", "program": "our DFT code", "values": {"formation energy": -3.588}, "magnetic_order": "ferromagnetic, undecided", "vCPU_hours": 6.4, "longest_run": "Our DFT code, r²SCAN0 single point (40 atoms, 9 k-points, spin-polarised): 3.7 min on 32 vCPUs (AMD EPYC)", "notes_on_the_results": {"notes": ["Its formation energy is from bcc K (space group Im-3m), hcp Gd (space group P6_3/mmc, antiferromagnetic in the lowest state that our search found in r²SCAN0, unlike the real metal) and F₂ molecules."]}}, {"method": "r²SCANh", "program": "our DFT code", "values": {"formation energy": -3.552}, "magnetic_order": "ferromagnetic, undecided", "vCPU_hours": 5.5, "longest_run": "Our DFT code, r²SCANh single point (40 atoms, 9 k-points, spin-polarised): 2.5 min on 32 vCPUs (AMD EPYC)"}]}, "without_a_value": [{"methods": ["AM05 in VASP"], "why": "It ran, and gave no value of this that we count. Its report says: Elemental F couldn't be calculated in AM05, so there is no formation energy."}, {"methods": ["SCAN in VASP"], "why": "Our set-up doesn't run it."}, {"methods": ["revTPSS in VASP"], "why": "Our set-up doesn't run it."}, {"methods": ["MS2 in VASP"], "why": "Our set-up doesn't run it."}, {"methods": ["r²SCAN-L in VASP"], "why": "Our set-up doesn't run it."}, {"methods": ["OFR2 in VASP"], "why": "Our set-up doesn't run it."}]}